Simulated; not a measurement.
{"formula": "Tl2BaI4", "space_group": "Cmmm", "property": "refractive index and optical absorption", "method": {"name": "r²SCAN+rVV10 by independent particles, moved to HSE06's gap, without excitons, local fields, phonons or spin–orbit coupling", "program": "dft", "known_error": "In our tests on 54 crystals with direct gaps over 1.2 eV, it missed the refractive index measured below the gap by 3% on average, while Abbe numbers were about a quarter too high, and absorption near the edge was often only half the measured."}, "notes": ["If p, d or f levels of Tl and I form a band edge, spin–orbit coupling mixes them, which can shrink the spread between polarisations.", "The onsets share the error of HSE06's gap. In our tests on ten halides of Tl or Pb, HSE06 without spin–orbit coupling missed the measured gap by 0.3 eV on average, either way.", "In our tests on five halides of Tl or Pb, HSE06's gap with the coupling was 0.4 to 1.0 eV narrower than the measured one.", "The remaining notes are on the crystal's structure and ground state.", "Without spin–orbit coupling, the gap in r²SCAN+rVV10 of a halide of Tl or Pb is typically about 10% too narrow.", "With spin–orbit coupling a gap in r²SCAN+rVV10 is usually too narrow, so it needn't be nearer the real one than the gap without."], "caution": "Some of these results are doubtful; see the notes after them.", "values": {"refractive_index_at_long_wavelengths": 2.13, "electronic_permittivity": 4.55, "refractive_index_at_589_nm": 2.27, "refractive_index_at_589_nm_by_polarisation": {"along a": 2.23, "along b": 2.27, "along c": 2.3}, "birefringence_at_long_wavelengths": 0.054, "birefringence_at_589_nm": 0.066, "abbe_number": 11, "onset_of_direct_absorption_at_1_per_μm_eV": 3.08, "onset_above_band_gap_eV": 0.46, "onset_of_direct_absorption_at_10_per_μm_eV": 3.69, "direct_absorption_at_589_nm_per_μm": 0, "efficiency_of_an_ideal_solar_cell_0.5_μm_thick_by_direct_absorption_percent": 4.0}, "structure": {"cell": {"a": 9.439, "b": 13.87, "c": 5.076}, "sites": [["Tl", "4e", 0.25, 0.25, 0], ["Ba", "2c", 0.5, 0, 0.5], ["I", "4g", 0.2521, 0, 0], ["I", "4j", 0, 0.2518, 0.5]], "relaxed_in": "r²SCAN+rVV10", "starting_structure": "a calculated one, made by putting other elements into a structure from the Materials Project or the Crystallography Open Database and relaxing it with the learned potential PET-OMat"}, "ground_state": {"method": "r²SCAN+rVV10", "program": "dft", "energy_above_hull_meV_per_atom": 65, "magnetic_order": "none"}, "notes_on_the_results": {"notes": ["Every transition is moved up by 0.31 eV, which makes the least direct gap 2.80 eV, as in HSE06. The band gap in HSE06 is 2.62 eV, and without phonons nothing is absorbed between the two.", "The transition across r²SCAN+rVV10's least direct gap, at Γ, is allowed: its Kane energy 2|p|²/m is 1.22 eV, as a mean over polarisations (3.7 along a, 0.00 along b and 0.00 along c).", "Some polarisation reaches 1 per μm at 2.87 eV, and at 3.20 eV all of them do, a spread of 0.33 eV. By axis, it is first reached at 2.87 eV along a, 3.20 eV along b and 3.09 eV along c.", "Up to 10 eV, the mean ε₂, smoothed by 0.1 eV, has peaks of 7.5 at 4.7 eV and 4.6 at 7.5 eV.", "Sunlight (AM1.5G) offers 4.9 mA/cm² above the band gap of 2.62 eV, of which a film 500 nm thick on a mirror, with no reflection at its front, absorbs 1.9 by direct transitions. With only the radiative loss of a perfect absorber with that gap, a film's efficiency would be 4.0%.", "Spin–orbit coupling, which is left out, narrows the least direct gap by 0.44 eV, and may move the onsets by as much. The Abbe number would be lower, with the edge so near to blue light. A solar cell's efficiency could be far from this one."]}, "run_times": {"this_property": ["HSE06 single point with band energies (7 atoms, 45 k-points, bands at 5 k-points): 27 s on 16 vCPUs (Intel Xeon).", "r²SCAN+rVV10 single point with independent-particle optics (7 atoms, 54 k-points, 112 bands, k·p interpolation between the k-points): 91 s on 4 vCPUs (Intel Xeon).", "r²SCAN+rVV10 single point with independent-particle optics (7 atoms, 54 k-points, 1 k-point for the optics, 23 empty bands): 33 s on 4 vCPUs (Intel Xeon).", "Together these used 15 vCPU-minutes."]}}